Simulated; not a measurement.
{"formula": "InAlSb2", "space_group": "P-4m2", "property": "a calculation that gave no result", "of": {"calculation": "a search for hops in a learned potential", "settings": {"ion": "Sb", "by": "interstitial"}}, "method": {"name": "a search for hops in a learned potential, for the crystal as relaxed in r²SCAN+rVV10", "program": "UPET 0.3.1, and the DFT code"}, "notes": ["The remaining notes are on the crystal's structure and ground state.", "Without spin–orbit coupling, a narrow gap in r²SCAN+rVV10 of a compound of Sb, Te, Hg or Tl can be too wide as well as too narrow.", "With spin–orbit coupling a gap in r²SCAN+rVV10 is usually too narrow, so it needn't be nearer the real one than the gap without."], "structure": {"cell": {"a": 4.476, "c": 6.34}, "sites": [["In", "1a", 0, 0, 0], ["Al", "1c", 0.5, 0.5, 0.5], ["Sb", "2g", 0, 0.5, 0.2669]], "relaxed_in": "r²SCAN+rVV10", "starting_structure": "a calculated one from the Materials Project"}, "ground_state": {"method": "r²SCAN+rVV10", "program": "dft", "energy_above_hull_meV_per_atom": 8, "magnetic_order": "none"}, "notes_on_the_results": {"notes": ["No barrier is given for interstitial Sb, since the learned potential PET-MAD lets the extra Sb bond to another, as a neutral atom would and an ion wouldn't, so it may have missed the ion's own hops. So DFT had no sound path to calculate. The search ran in the learned potential PET-MAD, in a supercell of 64 atoms that repeats every 12.7 Å, with the crystal's lattice held. The interstitial and its saddles were then relaxed again in a cell of 256 atoms (21.9 Å), whose energies are given. The potential has no notion of charge. The interstitial can rest in several forms. Form A is a pair of Sb atoms 2.78 Å apart that share one Sb site. Form B, which is 0.15 eV higher, is at (0.26, 0.00, 0.20), with 1 In at 2.71 Å and 2 Sb at 2.80 Å (1 atom of In has moved 1.3 Å). Form C, which is 0.22 eV higher, is a pair of Sb atoms 2.77 Å apart that share one Sb site. Form D, which is 0.24 eV higher, is at (0.39, 0.22, 0.32), with 1 Al at 2.53 Å and 2 Sb at 2.74 to 2.94 Å. Energies are counted from the interstitial's lowest form. The interstitial's lowest hops are one from form A to form D, in which 2 atoms move together, by 1.65 and 1.55 Å, with its saddle at 0.38 eV; one from form C to form D, in which 2 atoms move together, by 2.42 and 1.62 Å, at 0.45 eV; one from form C to form D, in which 2 atoms move together, by 1.95 and 1.62 Å, at 0.45 eV; one from form C to form C, of 2.09 Å along a, at 0.46 eV; one from form A to form C, of 2.21 Å along ⟨111⟩, at 0.47 eV. Of 40 candidate hops, 30 were followed to a saddle. The search dropped 3 of the 40 beforehand, for lying over about 5 eV halfway or for sliding to another resting place. As the potential relaxes them, without DFT, the hops that it followed to a saddle cross the crystal along a, or along a like direction in a separate row at 0.45 eV. That figure doesn't count as a value. Every barrier, place, length and energy here, but the perfect crystal's, comes from structures that the learned potential relaxed and DFT didn't. In the supercell the potential has 0.44 eV for the saddle that limits its own easiest path, and on the same structures, with no atom moved, a second potential, PET-OMat, has 0.29 eV.", "The remaining notes are on the crystal's structure and ground state.", "The crystal lies 8 meV per atom above another structure of this formula, one from Alexandria in space group I-42d."]}, "run_times": {"this_calculation": ["The learned potential PET-MAD, relaxations and nudged elastic bands for an interstitial's hops, then single points of the smaller cell in PET-OMat (65 atoms, at least 30 paths, minima and saddles relaxed again with 257 atoms): 2.4 h on 16 vCPUs (AMD EPYC)."]}}